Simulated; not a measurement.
{"material": "amorphous SiO₂/largely crystalline HfO₂ with an oxide layer of 50% Po and 50% Th", "family": "dipole layers between amorphous silica and largely crystalline hafnia", "design": {"dopant": "Th", "codopant": "Po", "share": 50}, "added_cations_1e14_per_cm2": {"Po": 3.63, "Th": 3.63}, "method": "Learned potentials made this structure. NEP89 quenched the two films, and PET-MAD relaxed them, and then, with every mass set to 25 u, melted the middle of the stack at 5000 K, held it at 3200 K for 4.5 ps, cooled it to 1400 K in 9 ps and then to 100 K, and relaxed it. r²SCAN at 500 eV (PAW, Γ point, dipole correction) then relaxed it for up to 12 steps, towards 0.12 eV/Å. Atoms tagged 0 stayed where the potentials put them, and those tagged 2 moved as one body. The undoped stacks' and crystalline oxides' values were calculated beforehand in the DFT code, with the same PAW files. A threshold shift is the vacuum step of a blank, which is the same stack with a layer of HfO₂, less this stack's.", "check_against_measurements": "This method missed its check: for six elements, differences between mean shifts were 0.32 V off, where 0.25 was allowed and predicting no change gives 0.44. That supports a large change's direction, and not its size. The other quantities are unchecked. No measured shift was compared for Po. No measured shift was compared for Th.", "limits": "There is no silicon channel, gate metal or fixed charge, and the layer was put at the interface by hand. The potentials have no explicit long-range electrostatics. PET-MAD's energies favour large dipoles more than r²SCAN's do, so it probably exaggerates differences between layers. The slab's free faces can set its gap. The melt's height is fixed by an assumed volume for each oxide, which the added thickness mostly repeats.", "note": "This is one small glass. Its step scatters from glass to glass by 0.6 to 1.2 V, depending on the layer, so only the mean of many is a prediction. A state's shares are as the DFT code divides it among the atoms, and another division would give other shares.", "zero_of_the_shifts": "The blank only adds HfO₂ to HfO₂, which should shift nothing, yet its vacuum step lies 0.26 ± 0.05 V from that of the stack with no layer, for an unknown cause. So the zero of these shifts is unsure by about that much, and those from the blank were mostly more negative than the measured ones.", "threshold_shift_of_all_cells_V": {"mean": -0.834, "standard_error": 0.07, "cells": 127, "mean_from_the_stack_with_no_layer": -0.569}, "r2SCAN": {"vacuum_step_hafnia_less_silica_eV": -0.445, "slab_gap_eV": 3.109, "highest_filled_state_shares": {"Si": 0.0, "O": 0.95, "Hf": 0.04, "Th": 0.01, "Po": 0.0}, "lowest_empty_state_shares": {"Si": 0.03, "O": 0.47, "Hf": 0.0, "Th": 0.02, "Po": 0.47}, "threshold_shift_V": -1.334, "largest_force_left_eV_per_angstrom": 0.983, "dopants": {"Po": {"effective_coordination_number": 3.2, "oxygen_bond_angstrom": 2.032, "share_of_its_oxygens_on_Si": 0.46, "share_of_its_oxygens_on_Hf": 0.31}, "Th": {"effective_coordination_number": 5.65, "oxygen_bond_angstrom": 2.326, "share_of_its_oxygens_on_Si": 0.22, "share_of_its_oxygens_on_Hf": 0.7}}, "Si_O_Si_bridges": 42, "oxygens_on_one_Si": 12, "O_O_bonds": 0}, "structure_from_the_learned_potentials": {"cell_angstrom": [10.5, 10.5, 30.0], "elements": "Si O O Si O O O O O O O O O O Si O O O O Si O Si O Si O O O Si O O Si O Si Si O O O O O Si O O Si Si Si Si Si O O O O O O Si Si O O O Si Si Si Si O O O O O O Si Si O O O O O Hf O O Hf Hf O O O Hf Hf O Hf O Hf O O Hf O O O O O O O O O O Hf Hf O Hf O Hf Hf Hf O O Hf O O O O O O O O Hf O O O O O O Hf O O Hf O Hf Hf O Hf O Hf Hf Hf O O O Th O Th O Po O O Th O O O O O O Po O O O O O Th O Po Po", "tags": "011000001100101101111111010100100110011011101011111001101100001100000110122221121212221222111222221221211121111121112211121121211222111122212122111111111111111111111111", "positions_angstrom": [[5.218, 5.362, 8.121], [7.345, 3.07, 13.77], [8.53, 3.589, 9.631], [4.324, 3.213, 6.232], [1.137, 1.319, 6.048], [6.629, 0.207, 6.251], [0.399, 10.289, 8.202], [4.559, 6.758, 7.562], [3.148, 3.935, 10.076], [0.839, 0.109, 11.813], [2.836, 3.386, 5.59], [2.194, 7.564, 6.778], [1.055, 8.668, 10.098], [7.838, 1.337, 8.368], [1.739, 3.416, 9.471], [7.372, 7.485, 11.812], [4.456, 1.588, 6.361], [8.95, 8.74, 9.788], [4.247, 9.702, 14.231], [6.294, 0.349, 11.673], [5.294, 5.409, 9.723], [4.301, 9.965, 9.573], [3.03, 0.116, 10.355], [4.609, 0.829, 14.217], [0.028, 6.51, 5.63], [7.484, 10.029, 12.452], [10.154, 7.907, 7.783], [8.78, 7.551, 10.901], [5.563, 3.87, 5.356], [4.366, 4.037, 7.655], [0.228, 1.549, 11.439], [4.326, 9.26, 6.41], [7.028, 4.199, 6.058], [9.523, 4.856, 9.256], [9.088, 6.108, 10.231], [3.38, 8.829, 8.774], [7.637, 2.713, 6.266], [2.665, 8.781, 12.188], [5.67, 1.281, 15.393], [1.472, 2.885, 6.327], [7.036, 8.052, 17.269], [9.568, 8.161, 12.23], [2.902, 8.886, 13.826], [0.607, 7.782, 6.46], [9.912, 5.167, 15.451], [0.201, 0.11, 6.581], [8.094, 8.589, 12.938], [9.619, 10.051, 16.172], [6.89, 1.602, 10.781], [5.32, 1.032, 12.762], [3.238, 1.669, 14.422], [1.792, 2.91, 7.918], [9.182, 0.542, 6.27], [4.188, 4.919, 10.841], [8.151, 1.975, 9.815], [9.522, 5.233, 7.679], [5.45, 9.797, 10.731], [1.289, 2.248, 10.452], [10.381, 8.952, 9.015], [7.81, 1.194, 6.766], [5.103, 0.162, 6.802], [3.623, 8.076, 7.349], [0.584, 4.572, 9.624], [9.404, 1.291, 10.545], [5.194, 0.178, 8.41], [0.514, 9.245, 5.746], [6.644, 5.122, 7.353], [0.252, 3.848, 5.854], [9.777, 5.136, 6.092], [1.903, 9.678, 11.073], [2.521, 4.516, 13.408], [8.309, 4.967, 5.37], [0.166, 4.552, 20.94], [5.421, 8.471, 22.819], [5.422, 5.752, 22.635], [1.924, 7.006, 24.216], [1.923, 5.752, 22.635], [6.082, 5.605, 14.491], [8.923, 5.894, 20.486], [5.419, 1.751, 24.208], [0.152, 7.065, 20.82], [3.669, 0.458, 24.573], [3.591, 9.726, 20.823], [7.17, 9.588, 23.105], [0.171, 4.343, 23.122], [1.918, 3.226, 22.826], [5.402, 0.796, 20.543], [7.168, 2.898, 24.642], [8.918, 1.751, 24.21], [8.921, 3.229, 22.829], [5.378, 2.191, 18.868], [7.198, 3.309, 19.136], [0.122, 9.849, 21.008], [7.17, 8.152, 24.638], [1.914, 0.502, 22.621], [8.925, 5.757, 22.641], [8.918, 0.504, 22.622], [1.923, 8.473, 22.818], [5.1, 7.45, 19.229], [0.169, 2.897, 24.644], [5.419, 0.5, 22.62], [3.372, 6.193, 11.388], [3.671, 4.341, 23.115], [2.003, 0.83, 20.523], [5.567, 9.942, 19.013], [5.508, 5.874, 20.486], [3.672, 8.154, 24.637], [1.784, 5.78, 20.53], [7.127, 8.545, 19.362], [2.105, 6.53, 17.295], [7.197, 9.845, 20.994], [8.67, 1.979, 18.548], [5.422, 7.004, 24.217], [3.718, 1.745, 20.956], [8.833, 4.575, 18.928], [8.912, 7.321, 19.002], [7.168, 0.456, 24.577], [3.674, 5.709, 24.59], [9.519, 3.583, 15.813], [3.674, 5.053, 20.906], [3.024, 8.355, 17.023], [3.672, 9.589, 23.101], [8.918, 9.751, 19.014], [7.164, 7.081, 20.775], [7.172, 5.709, 24.595], [2.897, 7.263, 14.19], [8.922, 8.475, 22.827], [7.178, 1.879, 20.628], [0.121, 8.502, 19.433], [5.421, 3.225, 22.823], [0.179, 5.71, 24.598], [1.918, 1.751, 24.209], [7.152, 4.532, 20.946], [8.917, 0.722, 20.394], [8.85, 8.249, 16.41], [8.083, 8.37, 14.496], [0.173, 9.591, 23.103], [0.166, 0.456, 24.578], [8.924, 7.008, 24.223], [3.721, 9.0, 18.838], [7.171, 4.343, 23.12], [2.23, 7.408, 19.304], [3.669, 2.898, 24.638], [0.176, 8.154, 24.637], [0.154, 3.227, 18.412], [0.901, 5.269, 16.154], [1.314, 10.136, 16.554], [0.171, 1.807, 20.278], [7.626, 2.21, 15.621], [1.618, 9.562, 14.472], [10.309, 5.191, 13.872], [1.336, 2.985, 14.471], [1.657, 9.962, 18.946], [0.026, 2.332, 12.814], [8.809, 6.195, 16.004], [0.342, 7.968, 17.29], [5.096, 4.201, 12.007], [2.3, 2.3, 18.944], [1.777, 6.228, 12.769], [1.197, 2.031, 16.536], [1.582, 5.035, 18.658], [3.858, 5.696, 16.82], [5.95, 4.957, 18.746], [3.594, 0.32, 17.457], [5.971, 5.986, 16.737], [6.797, 3.571, 16.837], [6.857, 4.831, 12.866], [3.812, 2.285, 17.562]]}, "structure_after_r2SCAN": {"cell_angstrom": [10.5, 10.5, 30.0], "elements": "Si O O Si O O O O O O O O O O Si O O O O Si O Si O Si O O O Si O O Si O Si Si O O O O O Si O O Si Si Si Si Si O O O O O O Si Si O O O Si Si Si Si O O O O O O Si Si O O O O O Hf O O Hf Hf O O O Hf Hf O Hf O Hf O O Hf O O O O O O O O O O Hf Hf O Hf O Hf Hf Hf O O Hf O O O O O O O O Hf O O O O O O Hf O O Hf O Hf Hf O Hf O Hf Hf Hf O O O Th O Th O Po O O Th O O O O O O Po O O O O O Th O Po Po", "tags": "011000001100101101111111010100100110011011101011111001101100001100000110122221121212221222111222221221211121111121112211121121211222111122212122111111111111111111111111", "positions_angstrom": [[5.218, 5.362, 8.121], [7.114, 2.923, 13.665], [8.483, 3.604, 9.625], [4.324, 3.213, 6.232], [1.137, 1.319, 6.048], [6.629, 0.207, 6.251], [0.399, 10.289, 8.202], [4.559, 6.758, 7.562], [3.112, 3.892, 10.054], [0.75, 0.069, 11.709], [2.836, 3.386, 5.59], [2.194, 7.564, 6.778], [1.061, 8.62, 10.064], [7.838, 1.337, 8.368], [1.694, 3.404, 9.476], [7.214, 7.546, 11.614], [4.456, 1.588, 6.361], [8.946, 8.77, 9.761], [4.051, 9.731, 14.183], [6.152, 0.396, 11.654], [5.253, 5.398, 9.717], [4.259, 9.997, 9.548], [2.968, 0.176, 10.264], [4.363, 0.859, 14.12], [0.028, 6.51, 5.63], [7.317, 10.067, 12.455], [10.154, 7.907, 7.783], [8.686, 7.578, 10.849], [5.563, 3.87, 5.356], [4.366, 4.037, 7.655], [0.131, 1.522, 11.422], [4.326, 9.26, 6.41], [7.028, 4.199, 6.058], [9.492, 4.86, 9.255], [9.055, 6.141, 10.188], [3.38, 8.829, 8.774], [7.637, 2.713, 6.266], [2.667, 8.821, 12.062], [5.424, 1.196, 15.31], [1.472, 2.885, 6.327], [6.468, 7.826, 17.031], [9.392, 8.171, 12.231], [2.804, 8.833, 13.708], [0.607, 7.782, 6.46], [9.323, 5.105, 15.146], [0.201, 0.11, 6.581], [7.862, 8.564, 12.836], [9.166, 9.905, 15.851], [6.775, 1.63, 10.749], [5.089, 1.054, 12.67], [3.017, 1.746, 14.336], [1.792, 2.91, 7.918], [9.182, 0.542, 6.27], [4.142, 4.884, 10.819], [8.064, 1.997, 9.818], [9.522, 5.233, 7.679], [5.371, 9.795, 10.717], [1.175, 2.25, 10.441], [10.381, 8.952, 9.015], [7.81, 1.194, 6.766], [5.103, 0.162, 6.802], [3.623, 8.076, 7.349], [0.556, 4.586, 9.631], [9.291, 1.29, 10.561], [5.194, 0.178, 8.41], [0.514, 9.245, 5.746], [6.644, 5.122, 7.353], [0.252, 3.848, 5.854], [9.777, 5.136, 6.092], [1.874, 9.714, 10.984], [2.047, 4.528, 13.031], [8.309, 4.967, 5.37], [-0.358, 4.23, 20.617], [4.854, 8.144, 22.528], [4.856, 5.425, 22.344], [1.358, 6.68, 23.926], [1.357, 5.426, 22.344], [6.01, 5.518, 14.354], [8.365, 5.633, 20.227], [4.852, 1.424, 23.917], [-0.373, 6.758, 20.547], [3.103, 0.131, 24.282], [3.029, 9.446, 20.556], [6.604, 9.262, 22.814], [-0.395, 4.017, 22.832], [1.352, 2.899, 22.535], [4.877, 0.532, 20.276], [6.601, 2.572, 24.351], [8.351, 1.424, 23.92], [8.354, 2.903, 22.539], [4.845, 1.934, 18.638], [6.633, 3.06, 18.871], [-0.482, 9.52, 20.717], [6.603, 7.826, 24.348], [1.348, 0.176, 22.331], [8.358, 5.43, 22.35], [8.351, 0.177, 22.331], [1.356, 8.146, 22.528], [4.547, 7.156, 18.946], [-0.398, 2.571, 24.353], [4.853, 0.173, 22.33], [3.255, 6.217, 11.183], [3.104, 4.014, 22.824], [1.476, 0.569, 20.274], [5.023, 9.668, 18.762], [4.932, 5.588, 20.227], [3.106, 7.828, 24.346], [1.225, 5.48, 20.215], [6.555, 8.25, 19.1], [1.581, 6.32, 16.949], [6.671, 9.55, 20.706], [8.089, 1.746, 18.156], [4.855, 6.678, 23.927], [3.188, 1.462, 20.698], [8.265, 4.313, 18.706], [8.384, 7.064, 18.756], [6.601, 0.13, 24.287], [3.108, 5.383, 24.299], [9.227, 3.514, 15.706], [3.094, 4.771, 20.591], [2.577, 8.088, 16.747], [3.105, 9.263, 22.81], [8.352, 9.469, 18.635], [6.604, 6.785, 20.492], [6.605, 5.383, 24.304], [2.941, 7.185, 13.914], [8.355, 8.149, 22.536], [6.674, 1.59, 20.345], [-0.384, 8.207, 19.16], [4.855, 2.898, 22.532], [-0.388, 5.384, 24.307], [1.351, 1.424, 23.918], [6.56, 4.244, 20.669], [8.355, 0.391, 20.125], [8.333, 8.114, 16.305], [7.638, 8.192, 14.351], [-0.394, 9.264, 22.812], [-0.4, 0.13, 24.287], [8.357, 6.681, 23.932], [3.192, 8.735, 18.584], [6.604, 4.017, 22.829], [1.701, 7.133, 19.02], [3.102, 2.572, 24.348], [-0.391, 7.827, 24.346], [-0.428, 2.963, 18.241], [0.495, 5.352, 15.438], [0.815, 9.964, 16.311], [-0.42, 1.48, 20.021], [7.35, 2.079, 15.504], [1.404, 9.307, 14.291], [9.157, 5.114, 13.526], [1.103, 3.094, 14.434], [1.135, 9.711, 18.687], [-0.096, 2.221, 12.836], [8.381, 6.098, 15.979], [-0.146, 7.81, 17.034], [4.983, 4.277, 12.031], [1.745, 2.119, 18.774], [1.735, 6.365, 12.477], [0.871, 1.887, 16.308], [0.886, 4.854, 18.242], [3.248, 5.323, 16.477], [5.325, 4.654, 18.474], [3.061, 0.125, 17.227], [5.416, 5.775, 16.501], [6.39, 3.441, 16.602], [6.909, 4.712, 12.802], [3.241, 2.082, 17.384]]}, "run_times": ["melt and quench of 2 cells with the learned potential PET-MAD, 64 runs (168 atoms): 4,283 to 6,099 s each on 4 vCPUs (AMD EPYC).", "r²SCAN relaxation, 128 runs (168 atoms): 510 to 3,477 s each on 16 vCPUs (AMD EPYC, Intel Xeon).", "HSE06 single point, 4 runs (168 atoms): 760 to 1,526 s each on 16 vCPUs (AMD EPYC, Intel Xeon)."]}